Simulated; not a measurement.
{"formula": "WSe2", "space_group": "P6_3/mmc", "property": "the optical frequencies, with the atoms that move in each", "method": {"name": "lattice dynamics at Γ, starting from the crystal as relaxed in BEEF-vdW", "program": "VASP 6.6.1", "run_in": "BEEF-vdW", "as_run": ["VASP calculated the vibrations at Γ from displacements in BEEF-vdW, for the relaxed crystal."], "in_general": "The harmonic frequencies at the zone centre of the primitive cell are calculated in the ground state's own method and magnetic order, for a metal or an insulator. They leave out the longitudinal shift, anharmonicity and the rest of the zone, so they can't show that a crystal is stable. Against 15 or more crystals' measurements, r²SCAN's and HSE06's highest frequency was typically 2 or 3% off, more if soft. Our DFT code gives the force constants, or VASP the forces on displaced atoms, from which our own scripts take them. The scripts impose the crystal's symmetry and the acoustic sum rule, and find the modes."}, "notes": ["VASP calculated the vibrations at Γ from displacements in BEEF-vdW, for the relaxed crystal."], "caution": "Some of these results are doubtful; see the notes after them.", "values": {"lowest_optical_vibration_at_Γ_in_cm⁻¹": 11, "highest_vibration_at_Γ_without_the_longitudinal_shift_in_cm⁻¹": 296}, "structure": {"cell": {"a": 3.329, "c": 14.092}, "sites": [["W", "2c", "1/3", "2/3", 0.25], ["Se", "4f", "1/3", "2/3", 0.6304]], "relaxed_in": "BEEF-vdW", "starting_structure": "a measured one from the Crystallography Open Database"}, "notes_on_the_results": {"notes": ["Optical vibrations at Γ in cm⁻¹, each with the element that has the largest share of its kinetic energy: 11 (×2, 54% W), 21 (54% W), 166 (×2, 100% Se), 167 (×2, 100% Se), 235 (×2, 54% Se), 236 (×2, 54% Se), 239 (100% Se), 240 (100% Se), 295 (54% Se), 296 (54% Se). In a polar crystal these are the transverse frequencies.", "The lowest frequency is too near zero to tell whether the crystal would distort, since for such a vibration a real one under 20 cm⁻¹ can't be told from an imaginary one.", "Each element's frequency in cm⁻¹, if one of its atoms moved in every primitive cell, all in step, with the other atoms held, as a root mean square over sites and directions: W 175 and Se 191. That leaves out the forces between an atom and its own copies, the nearest 3.3 Å away, so an atom that moved alone could be far faster. The root mean square of all the frequencies at Γ, with the three acoustic ones as zero, is 186 cm⁻¹."], "on_the_method": {"caveats": ["The lowest frequency is too near zero to tell whether the crystal would distort, since for such a vibration a real one under 20 cm⁻¹ can't be told from an imaginary one."]}}, "run_times": {"this_calculation": ["VASP, BEEF-vdW forces in one displaced cell for Γ phonons, 8 runs (6 atoms): from 63 s (300 k-points) to 5.1 min (900 k-points) on 16 vCPUs, summing to 22 min."]}}